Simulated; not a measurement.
{"fragment": "chd", "formula": "C6H8", "covered_by": "CH2CHCH2*, 3 in the cell, or 2.7 a nm²", "abbreviations": {"chd": "1,3-cyclohexadiene, C6H8"}, "face": "Mo(110)", "about": "Part of a network of reactions for the thermal atomic layer deposition of Mo on itself. The slab was cut from the crystal at rev-vdW-DF2's lattice (a = 3.149 Å), and is 6.7 Å thick, with its lowest 50% of atoms held. In rev-vdW-DF2's tests of this slab with Cl, CO and an adatom, a finer k-mesh than the energies' moved an energy of adsorption by up to 0.03 eV (1.5%), a wider cell (where the site was the same) by 0.02 eV (0.8%), and more held layers by 0.02 eV (0.9%), where the percentages are of those energies' mean size. ", "method": "Plane-wave PAW DFT in our DFT code. rev-vdW-DF2 made the structures and vibrations, from starts that learned potentials proposed, and r²SCAN+rVV10, optB88-vdW and RPBE are single points on those structures. optB88-vdW is close kin to rev-vdW-DF2, so their agreement shows little. RPBE has no dispersion, so it binds large fragments too weakly, to the slab and to each other. A star marks what is adsorbed. Energies are electronic, with no zero-point energy unless they say so. PET-MAD ran with D3 dispersion. The slab is Mo64, with its lowest 32 atoms held, in a cell of 1.12 nm² by 25 Å, with a dipole correction. Its k-mesh is 2×2 shifted for structures and 3×3 for energies, which are extrapolated from a Gaussian smearing of 0.2 eV. Each energy had a search for lower electronic states. rev-vdW-DF2's also tested for a magnet, and the other methods have spin only where it found one. In a bond or a structure the slab's atoms are marked (s) and the layer's (l), and z is from the slab's highest atom under the layer alone. Atoms count as bonded within 1.22 times the sum of their covalent radii plus 0.1 Å, and hollows of different stacking aren't told apart. Wavenumbers are with the slab held still, so by the reduced mass the stretch of a bond to one of its atoms is too low, by up to about half where that atom is much the lighter. The layer is held still too, so the stretch of a heavy atom's bond to one of its light atoms can be several times too low. The layer's copies are spectators, and whatever the equation names is added to them. Every structure has that same count, which stay whole on the slab but are arranged anew, and its energy is taken against the layer alone, as its own search arranged it, which needn't be the lowest way. What is added can squeeze the spectators into the rest of a small cell, which can cost more than on a wide face at this coverage. Only a metal atom that is added, bare or in a complex, may bond to spectators, and not if one of its ligands is their like. Any other bond to one counts as another species, and so as another step. Whether such a layer would form, or last at a process's temperature, isn't tested here.", "the_layer_alone_in_rev-vdW-DF2": {"copies_by_their_bonds": {"C to 1 Mo; C to 2 Mo; C to 3 Mo; H to 1 Mo (×2)": 2, "C to 1 Mo; C to 3 Mo (×2); H to 1 Mo (×2)": 1}}, "known_errors": ["Against 9 binding energies of H, O and small molecules on Ru, Rh and Ir, derived from measurements, the mean absolute error was 0.33 eV (29% of the mean size) in rev-vdW-DF2, 0.49 (43%) in r²SCAN+rVV10, 0.33 (29%) in optB88-vdW and 0.29 (25%) in RPBE. In rev-vdW-DF2, all of them were too strong. RPBE's error is mostly that of NH₃ and two alkanes, which it binds too weakly or not at all. In rev-vdW-DF2, 7 differences between them of over 0.2 eV (0.61 on average) were 25% off, and 100% had the right sign. So rev-vdW-DF2 missed our pass mark (0.2 eV and 25%, with differences under 50% off and 85% right in sign). Trends between faces are barely tested. No measured case had a halogen, a precursor or a large ligand, or was on Mo or a compound.", "That check is of clean faces. Among spectators only two values were checked, water's binding among O on Ru and CO's barrier to burning among O on Rh (with 0.44 of a layer, against the measured 0.5), and the mean absolute error was 0.18 eV (20% of the mean size) in rev-vdW-DF2, 0.33 (37%) in r²SCAN+rVV10, 0.18 (21%) in optB88-vdW and 0.27 (30%) in RPBE. These are too few for a pass.", "A lower arrangement may exist. A fragment that is no step's reactant has seldom had such a start.", "Of 161 random states and tops on covered faces, a search twice as long from another seed found one lower by over 0.1 eV for 29 (18%), by 1.12 eV at most, and only a higher one for 25. It found one for 1 of the 2 that had none.", "In 14 random cases with no spin in the narrower cells, VASP's r²SCAN+rVV10 gave the saddles' heights over their two ends within 0.008 eV of this program's on average (1.0% of their mean size), and 0.04 eV at worst."], "search": "The learned potential PET-MAD relaxed 72 starts, and then 48 changes to the lowest. Some were set aside, as it broke up (1 start). Another learned potential relaxed the lowest again. DFT relaxed 5 of the proposed structures.", "reaction": "chd(g) → chd*", "its_energy_eV": {"covered": {"rev-vdW-DF2": -1.79, "r²SCAN+rVV10": -1.99, "optB88-vdW": -1.79, "RPBE": 0.11, "range": "2.10 eV, 148% of their mean size (0.20 eV without RPBE)", "signs": "differ, but only by RPBE's"}, "clean": {"rev-vdW-DF2": -2.67, "r²SCAN+rVV10": -3.04, "optB88-vdW": -2.45, "RPBE": -1.0}}, "rise_from_the_clean_face_eV": {"rev-vdW-DF2": 0.88, "r²SCAN+rVV10": 1.06, "optB88-vdW": 0.66, "RPBE": 1.11, "range": "0.45 eV, 49% of their mean size (0.40 eV without RPBE)", "signs": "agree"}, "in_rev-vdW-DF2": {"bonded": "C to 2 Mo (×2); C to 1 Mo (×2); H to 1 Mo", "bonded_on_the_clean_face": "C to 2 Mo (×2); C to 1 Mo (×2); H to 1 Mo (×2); C to 3 Mo", "bonds_to_the_slab_Å": {"C1–Mo(s)": [2.36, 2.47], "C3–Mo(s)": [2.46, 2.56], "C5–Mo(s)": [2.26], "H9–Mo(s)": [2.04], "C13–Mo(s)": [2.22]}, "own_bonds_Å": {"C1–C3": 1.45, "C3–C5": 1.46, "C5–C7": 1.52, "C7–H9": 1.14, "C7–C10": 1.52, "C1–C13": 1.48, "C10–C13": 1.52}, "bader_charge_e": -0.99, "bader_charges_e": {"C1": -0.27, "C3": -0.21, "C5": -0.22, "C7": 0.03, "C10": 0.07, "C13": -0.23}, "work_function_eV": {"the_layer_alone": 3.64, "with_it": 3.48}, "wavenumbers_cm-1": "94 123 154 224 241 299 354 398 493 511 525 692 717 729 819 821 843 880 908 979 996 1057 1072 1108 1133 1175 1224 1276 1290 1320 1330 1343 1417 1485 2452 2848 2905 2931 2934 2967 2990 3047", "to_the_nearest_spectators_Å": ["H4–H(l) 2.01", "H2–H(l) 2.13", "H14–H(l) 2.13"], "structure_Å": "C1 0.00 0.00 2.00; H2 -0.60 0.86 2.34; C3 -0.65 -1.30 2.08; H4 -1.65 -1.32 2.51; C5 0.16 -2.51 2.16; H6 -0.40 -3.36 2.58; C7 1.59 -2.41 2.67; H8 1.72 -3.14 3.49; H9 2.40 -2.78 1.95; C10 1.98 -1.02 3.14; H11 1.56 -0.86 4.15; H12 3.08 -0.96 3.23; C13 1.46 0.06 2.21; H14 1.79 1.06 2.52; Mo(s) -1.20 0.04 -0.03; Mo(s) 1.45 0.08 -0.01; Mo(s) -0.36 -2.52 -0.04; Mo(s) 2.38 -2.53 -0.08; H(l) -3.33 -2.30 1.97; H(l) 0.19 2.80 1.93; H(l) 3.48 2.25 2.03"}, "run_times": ["a search for a fragment's layers with the learned potential PET-MAD (128 atoms): 2,305 s on 16 vCPUs (AMD EPYC).", "anneals by molecular dynamics, and relaxations with a learned potential, and not DFT (88 atoms): 115 s on one shared H100.", "relaxations with a learned potential, and not DFT, 2 runs (88 to 102 atoms): 1 to 2 s each on one shared H100.", "rev-vdW-DF2 relaxation of a slab in our DFT code, 9 runs (88 to 102 atoms): 65 to 463 s each on 16 vCPUs (AMD EPYC, Intel Xeon).", "rev-vdW-DF2 single point on a slab in our DFT code, with a search for lower electronic states, 4 runs (88 to 102 atoms): 36 to 482 s each on 16 vCPUs (AMD EPYC, Intel Xeon).", "a search for a fragment's poses with the learned potential PET-MAD (78 atoms): 209 s on 16 vCPUs (AMD EPYC).", "a search for a fragment's poses among spectators with the learned potential PET-MAD (102 atoms): 374 s on 16 vCPUs (AMD EPYC).", "r²SCAN+rVV10 single point on a slab in our DFT code, with a search for lower electronic states, 2 runs (88 to 102 atoms): 230 to 235 s each on 16 vCPUs (AMD EPYC, Intel Xeon).", "optB88-vdW single point on a slab in our DFT code, with a search for lower electronic states, 2 runs (88 to 102 atoms): 41 to 64 s each on 16 vCPUs (AMD EPYC).", "RPBE single point on a slab in our DFT code, with a search for lower electronic states, 2 runs (88 to 102 atoms): 42 to 86 s each on 16 vCPUs (AMD EPYC).", "rev-vdW-DF2 force constants of an adsorbate by finite differences in our DFT code, 3 runs (102 atoms): 490 to 664 s each on 16 vCPUs (AMD EPYC, Intel Xeon)."]}